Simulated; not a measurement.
{"formula": "NiSb2O6", "space_group": "P321", "property": "relaxed structure and formation energy", "method": {"name": "r²SCAN+U (U = 2.4 eV on Ni)", "program": "our DFT code", "known_error": "On oxides and halides with a U in our tests, it missed measured formation enthalpies by 0.03 eV per atom and volumes by 1% on average. Its competing phases and elements may have used any of our builds. Put on one zero, their energies agreed within 0.13 meV per atom in nine of ten, but about one magnetic run in fifty ended in another state."}, "notes": ["A learned potential took the relaxation's first steps, and DFT finished it. No distortion of lower symmetry was looked for, except any that an order of spins or orbitals brings, so the crystal may be unstable against one.", "The values with spin–orbit coupling rest on a further run, with no atom moved and the spins started along c. All the others leave it out. In our tests on six compounds, our DFT code and VASP differed by 0.01 eV per atom on average in the coupling's effect on the formation energy.", "The hull is built from a list of measured and predicted phases of these elements, in the same method. Most of those were relaxed by a learned potential and then loosely by DFT, which in a few left the potential's cell as it was.", "The energies of the metals with a U, and of O₂, F₂ and Cl₂, each have a shift that is fitted to measured formation enthalpies.", "A label such as Ni1 counts that element's sites, in the structure's order.", "The formation energy is relative to Ni's fitted energy, rhombohedral Sb and O₂'s fitted energy.", "In our tests on oxides of divalent Mn or Ni, the gap in r²SCAN with a U was mostly too narrow, by up to 1.8 eV.", "r²SCAN+U can choose the wrong magnetic order, or give one to a crystal that really has none."], "caution": "Some of these results are doubtful; see the notes after them.", "structure": {"cell": {"a": 8.682, "c": 4.467}, "sites": [["Ni", "1a", 0, 0, 0], ["Ni", "2d", "1/3", "2/3", 0.4962], ["Sb", "3e", 0.3512, 0, 0], ["Sb", "3f", 0.6855, 0, 0.5], ["O", "6g", 0.1047, 0.2274, 0.2372], ["O", "6g", 0.1059, 0.5659, 0.2543], ["O", "6g", 0.2163, 0.439, 0.7389]], "relaxed_in": "r²SCAN+U (U = 2.4 eV on Ni)", "before_relaxation": {"source": "a calculated one from the Alexandria database", "space_group": "P321", "cell": {"a": 8.786, "c": 4.512}, "sites": [["Ni", "1a", 0, 0, 0], ["Ni", "2d", "1/3", "2/3", 0.4957], ["Sb", "3e", 0.3514, 0, 0], ["Sb", "3f", 0.6856, 0, 0.5], ["O", "6g", 0.1034, 0.2261, 0.237], ["O", "6g", 0.1074, 0.5673, 0.2535], ["O", "6g", 0.2173, 0.4405, 0.7383]]}}, "values": {"formation_energy_eV_per_atom": -1.559, "energy_above_hull_meV_per_atom": 60, "band_gap_eV": 0.92, "gap_is_direct": false, "least_direct_gap_eV": 0.93, "density_g_per_cm3": 6.8, "volume_Å3_per_atom": 10.8, "magnetic_order": "ferrimagnetic", "kind_of_order_is_decided_in_this_method": false, "net_moment_μB_per_formula_unit": 0.67, "formation_energy_with_spin_orbit_eV_per_atom": -1.549, "band_gap_with_spin_orbit_eV": 0.92, "dimensions_of_bonding": 3, "is_polar": false, "nearest_neighbours_Å": {"Sb–O": 1.97, "Ni–O": 2.01}, "neighbours": {"Ni1 and Ni2": "6 O at 2.01 to 2.03 Å [NiO₆ octahedron, angles 82 to 95°]", "Sb1 and Sb2": "6 O at 1.97 to 2.02 Å [SbO₆ octahedron, angles 82 to 98°]", "O1, O2 and O3": "2 Sb at 1.97 to 2.02 Å and 1 Ni at 2.01 to 2.03 Å"}, "shortest_distances_of_other_pairs_Å": {"Ni–Sb": 2.98, "Sb–Sb": 3.66}, "lowest_mixture_of_other_formulas": [{"formula": "Sb2O5", "space_group": "C2/c", "share_of_atoms": 0.778, "formation_energy_eV_per_atom": -1.521}, {"formula": "NiO", "space_group": "Fm-3m", "share_of_atoms": 0.222, "formation_energy_eV_per_atom": -1.234, "structure_is_from": "the Materials Project"}], "energy_above_that_mixture_meV_per_atom": -102}, "measured": ["Measured on NiSb2O6 (tetragonal trirutile, P42/mnm): band gap 3.2 eV (powder, nanostructure, UV-vis absorption)."], "notes_on_the_results": {"notes": ["The lowest orders that were compared lie within 1 meV per magnetic atom of each other, so in this method the crystal would order only below about 10 K, if at all, unless other pairs of spins couple more strongly.", "Through its 6 O, each Ni shares edges with 3 Sb, and corners with 6 Sb. Through its 6 O, Sb1 shares an edge with 1 Ni, and corners with 4 Ni and 6 Sb (Sb–O–Sb 133°). Through its 6 O, Sb2 shares edges with 2 Ni, and corners with 2 Ni and 6 Sb (Sb–O–Sb 133°).", "The crystal lies 60 meV per atom above another structure of this formula, one from the Materials Project in space group P4_2/mnm. That structure has a formation energy of −1.619 eV per atom and 11.2 Å³ per atom, and is listed with 18 atoms in its primitive cell. On its own mesh of k-points, that structure's gap is 1.6 eV in r²SCAN+U (a full calculation may find another magnetic order, and a gap that differs by about 1 eV). The Materials Project or the COD lists a sample in that space group.", "The magnetic order is undecided, since the lowest states are too close to rank with confidence.", "Occupations of the d shells' natural orbitals, out of 1 for each spin, with U = 2.4 eV on Ni: Ni1, majority 1.00 × 3, 0.99 × 2 and minority 0.99 × 3, 0.15 × 2; Ni2, majority 1.00 × 3, 0.99 × 2 and minority 1.00, 0.99 × 2, 0.15 × 2.", "The band gap is indirect, from a point near k = (0, 0, 0.1) to Γ. At their nearest, the two edges' k-points lie 0.14 Å⁻¹ apart. Both edges of the gap belong to the majority spin. The least direct gap within one spin lies at Γ. Here k is in the reciprocal axes of the conventional cell."]}, "run_times": {"relaxation_and_ground_state": ["The learned potential PET-OMat, first guess at the structure, which DFT may not use (27 atoms): 7 s on 4 vCPUs (Intel Xeon).", "Our DFT code, r²SCAN+U single point, 7 runs (27 atoms): from 19 s (45 k-points, light settings) to 31 s (72 k-points, spin-polarised, light settings) on 4 vCPUs (AMD EPYC), summing to 3.0 min.", "Our DFT code, r²SCAN+U single point, 12 runs (spin-polarised): from 13 s (27 atoms, 45 k-points, light settings) to 2.4 min (54 atoms, 90 k-points) on 16 vCPUs, summing to 6.6 min.", "Our DFT code, r²SCAN+U relaxation (27 atoms, 84 k-points, spin-polarised, 5 steps): 24 s on 16 vCPUs (AMD EPYC).", "Our DFT code, r²SCAN+U single point with band energies, 3 runs (27 atoms, spin-polarised): from 17 s (45 k-points, bands at 9 k-points) to 60 s (180 k-points, bands at 72 k-points) on 16 vCPUs (AMD EPYC), summing to 1.9 min.", "Our DFT code, r²SCAN+U+SOC single point with band energies (27 atoms, 45 k-points, bands at 9 k-points): 56 s on 16 vCPUs (AMD EPYC).", "Together these used 2.8 vCPU-hours."]}}